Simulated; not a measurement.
{"formula": "La2Ru2Si2B", "space_group": "C2/m", "property": "relaxed structure and formation energy", "method": {"name": "r²SCAN", "program": "dft", "known_error": "On alloys and other crystals with few anions or none in our tests, it missed measured formation enthalpies by 0.05 eV per atom and volumes by 1.5% on average. Its competing phases and elements may have used any of our builds. Put on one zero, their energies agreed within 0.13 meV per atom in nine of ten, but about one magnetic run in fifty ended in another state."}, "notes": ["A learned potential took the relaxation's first steps, and DFT finished it. No distortion of lower symmetry was looked for, except any that an order of spins or orbitals brings, so the crystal may be unstable against one.", "The hull is built from a list of measured and predicted phases of these elements, in the same method. Most of those were relaxed by a learned potential and then loosely by DFT, which in a few left the potential's cell as it was.", "In our tests the cohesive energies of 22 transition metals missed by 0.4 eV per atom on average, and a compound carries its elements' errors in proportion.", "The states at the Fermi level are averaged over about 0.1 eV.", "Our list of phases has no other structure of this formula, so none was compared."], "structure": {"cell": {"a": 11.512, "b": 4.251, "c": 7.336, "beta": 130.01}, "sites": [["La", "4i", 0.4394, 0, 0.1847], ["Ru", "4i", 0.204, 0, 0.3141], ["Si", "4i", 0.1823, 0, 0.6168], ["B", "2a", 0, 0, 0]], "relaxed_in": "r²SCAN", "before_relaxation": {"source": "a calculated one from the Alexandria database", "space_group": "C2/m", "cell": {"a": 11.351, "b": 4.273, "c": 7.345, "beta": 129.89}, "sites": [["La", "4i", 0.437, 0, 0.1794], ["Ru", "4i", 0.2067, 0, 0.317], ["Si", "4i", 0.1743, 0, 0.6109], ["B", "2a", 0, 0, 0]]}}, "values": {"formation_energy_eV_per_atom": -0.821, "energy_above_hull_meV_per_atom": 3, "cohesive_energy_eV_per_atom": 5.96, "band_gap_eV": 0.0, "states_at_fermi_level_per_eV_per_atom": 0.44, "unenhanced_sommerfeld_coefficient_mJ_per_K2_per_mol_of_atoms": 1.03, "density_g_per_cm3": 6.61, "volume_Å3_per_atom": 19.64, "magnetic_order": "none", "dimensions_of_bonding": 3, "is_polar": false, "nearest_neighbours_Å": {"Ru–B": 1.97, "Ru–Si": 2.37, "La–B": 2.84}, "neighbours": {"La": "2 B at 2.84 Å (97° apart), 6 Si at 3.20 to 3.60 Å, 6 Ru (3 at 3.31, 1 at 3.40 and 2 at 3.59 Å) and 4 La (1 at 3.76, 1 at 3.88 and 2 at 3.96 Å)", "Ru": "1 B at 1.97 Å, 3 Si (2 at 2.37 and 1 at 2.39 Å), 2 Ru at 3.06 Å and 6 La (3 at 3.31, 1 at 3.40 and 2 at 3.59 Å)", "Si": "3 Ru (2 at 2.37 and 1 at 2.39 Å), 5 La (1 at 3.20, 2 at 3.31 and 2 at 3.35 Å) and 1 Si at 3.36 Å [1 more La at 3.60 Å]", "B": "2 Ru at 1.97 Å (180° apart) and 4 La at 2.84 Å [BRu₂La₄ octahedron, angles 83 to 97°]"}, "lowest_mixture_of_other_formulas": [{"formula": "LaRuSi", "space_group": "P4/nmm", "share_of_atoms": 0.643, "formation_energy_eV_per_atom": -0.846, "structure_is_from": "the Materials Project"}, {"formula": "LaB4", "space_group": "P4/mbm", "share_of_atoms": 0.179, "formation_energy_eV_per_atom": -0.623, "structure_is_from": "the Materials Project"}, {"formula": "LaRu2Si2", "space_group": "I4/mmm", "share_of_atoms": 0.179, "formation_energy_eV_per_atom": -0.944, "structure_is_from": "the Materials Project"}], "energy_above_that_mixture_meV_per_atom": 3}, "notes_on_the_results": {"notes": ["The formation energy is relative to double hcp La, hcp Ru, diamond Si and α-rhombohedral B.", "No lower state came from starting with parallel or opposed spins."]}, "run_times": {"relaxation_and_ground_state": ["The learned potential PET-MAD, first guess at the structure, which DFT may not use (7 atoms): 14 s on 4 vCPUs (Intel Xeon).", "r²SCAN single point, 8 runs (7 atoms): from 8 s (240 k-points, light settings) to 20 s (240 k-points, spin-polarised, light settings) on 4 vCPUs (AMD EPYC), summing to 1.7 min.", "r²SCAN single point, 5 runs: from 9 s (7 atoms, 672 k-points) to 11 s (14 atoms, 120 k-points, spin-polarised, light settings) on 16 vCPUs (AMD EPYC), summing to 50 s.", "r²SCAN relaxation (7 atoms, 288 k-points, 7 steps): 12 s on 16 vCPUs (AMD EPYC).", "r²SCAN single point with band energies (7 atoms, 360 k-points, bands at 429 k-points): 11 s on 16 vCPUs (AMD EPYC).", "Together these used 27 vCPU-minutes."]}}